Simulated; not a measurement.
{"formula": "TlGaZrCl6", "space_group": "P-31c", "property": "refractive index and optical absorption", "method": {"name": "r²SCAN+rVV10 by independent particles, moved to HSE06's gap, without excitons, local fields, phonons or spin–orbit coupling", "program": "dft", "known_error": "In our tests on 54 crystals with direct gaps over 1.2 eV, it missed the refractive index measured below the gap by 3% on average, while Abbe numbers were about a quarter too high, and absorption near the edge was often only half the measured."}, "notes": ["If p, d or f levels of Tl form a band edge, spin–orbit coupling mixes them, which can shrink the spread between polarisations.", "The onsets share the error of HSE06's gap. In our tests on 150 semiconductors to which it gave 1 to 4 eV, HSE06 missed the measured gap by 0.3 eV on average, and was up to about 1 eV too narrow in ionic ones.", "In our tests on five halides of Tl or Pb, HSE06's gap with the coupling was 0.4 to 1.0 eV narrower than the measured one.", "The remaining notes are on the crystal's structure and ground state.", "The gap of a halide in r²SCAN+rVV10 is typically 25 to 35% too narrow, by our tests."], "caution": "Some of these results are doubtful; see the notes after them.", "structure": {"cell": {"a": 7.255, "c": 12.076}, "sites": [["Tl", "2b", 0, 0, 0], ["Ga", "2c", "1/3", "2/3", 0.25], ["Zr", "2d", "2/3", "1/3", 0.25], ["Cl", "12i", 0.0469, 0.3944, 0.6322]], "relaxed_in": "r²SCAN+rVV10", "starting_structure": "a calculated one from the Alexandria database"}, "values": {"refractive_index_at_long_wavelengths": 1.98, "electronic_permittivity": 3.93, "refractive_index_at_589_nm": 2.09, "refractive_index_at_589_nm_by_polarisation": {"across c": 2.14, "along c": 1.97}, "birefringence_at_long_wavelengths": 0.121, "birefringence_at_589_nm": 0.176, "abbe_number": 11, "onset_of_direct_absorption_at_1_per_μm_eV": 3.44, "onset_above_band_gap_eV": 0.07, "onset_of_direct_absorption_at_10_per_μm_eV": 3.47, "direct_absorption_at_589_nm_per_μm": 0, "efficiency_of_an_ideal_solar_cell_0.5_μm_thick_by_direct_absorption_percent": 1.5}, "ground_state": {"method": "r²SCAN+rVV10", "program": "dft", "energy_above_hull_meV_per_atom": 69, "magnetic_order": "none"}, "notes_on_the_results": {"notes": ["Every transition is moved up by 0.62 eV, which makes the least direct gap 3.44 eV, as in HSE06. The band gap in HSE06 is 3.36 eV, and without phonons nothing is absorbed between the two.", "The transition across r²SCAN+rVV10's least direct gap, at Γ, is allowed: its Kane energy 2|p|²/m is 1.53 eV, as a mean over polarisations (2.3 across c and 0.00 along c). That is summed over the 2 transitions within about 0.03 eV of the lowest.", "Some polarisation reaches 1 per μm at 3.44 eV, and at 3.56 eV all of them do, a spread of 0.13 eV. By axis, it is first reached at 3.44 eV across c and 3.56 eV along c.", "Up to 10 eV, the mean ε₂, smoothed by 0.1 eV, has peaks of 6.1 at 3.6 eV, 2.1 at 4.5 eV, 4.2 at 5.9 eV and 4.8 at 7.9 eV.", "Spin–orbit coupling, which is left out, narrows the least direct gap by 0.06 eV, and may move the onsets by as much."]}, "run_times": {"this_property": ["HSE06 single point with band energies (18 atoms, 32 k-points, bands at 2 k-points): 56 s on 16 vCPUs (Intel Xeon).", "r²SCAN+rVV10 single point with independent-particle optics (18 atoms, 48 k-points, 186 bands, k·p interpolation between the k-points): 99 s on 4 vCPUs (Intel Xeon).", "r²SCAN+rVV10 single point with independent-particle optics (18 atoms, 48 k-points, 1 k-point for the optics, 50 empty bands): 50 s on 4 vCPUs (Intel Xeon).", "Together these used 25 vCPU-minutes."]}}